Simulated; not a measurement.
{"property": "hyperfine couplings of a paramagnetic defect, as ESR and ENDOR would see them", "host": "rock-salt MgO", "formula": "MgO", "defect": "a vacancy of Mg", "symbol": "v_Mg", "charge": 0, "spin_S": "1", "method": "Every coupling is calculated by DFT, and not measured, in the plane-wave PAW program VASP 6.6.1 (a patched build), with the tensors as in Szász, Hornos, Marsman and Gali (Phys. Rev. B 88, 075202). Each is under its method's name: the screened hybrid HSE06; DD-PBE0, an unscreened hybrid with a share of 1/ε∞ = 0.333 of exact exchange (with ε∞ from r²SCAN in our DFT code); the meta-GGA r²SCAN; or the GGA PBEsol. With less exact exchange a trapped carrier tends to spread further. The cell has 160 sites, on r²SCAN's lattice from our DFT code, with the Γ point alone, a cutoff of 405 eV and the PAW files Mg_pv and O. The starting structure and the spin came from an earlier search over sites, shapes and spins, in r²SCAN and HSE06 in our DFT code. HSE06 relaxed it at that spin, aiming at forces under 0.05 eV/Å. Each method was then made self-consistent at that one structure and spin, from HSE06's orbitals. The contact term includes VASP's perturbative term for the core's polarisation at O, which VASP finds with a GGA's potential in every method. It leaves out the frozen core's polarisation at Mg. No zero-field splitting is given, since this method can't give one for spins on heavier atoms or on separate anions. The calculation is scalar-relativistic, with no spin–orbit coupling, and so has no g shift and no orbital term. It has no vibrations either. Nuclear spins, moments and abundances are from EasySpin's table, after Stone (IAEA INDC(NDS)-0658 and 0650).", "lab_check": "For nuclei other than transition-metal guests' own, the method passed its check against 73 measured couplings of 45 centres: HSE06's median error in a coupling's size was 7%, with 65 within 30%. DD-PBE0's was 7%, r²SCAN's 10% and PBEsol's 19%. HSE06's median error in 16 measured quadrupole couplings' sizes was 8%, and 58 of 71 centres had the point group of their source's model. Signs weren't checked, and many of the measured values were read from abstracts or from others' tables. Another 8 measured centres have no finished calculation.", "known_error": "In tests in HSE06 on a few centres, the largest coupling of the atom with the most spin changed by up to 7% in a cell twice as large (5 centres, in SiC, AlN, Si₃N₄ and HfO₂), by up to 3% with a higher cutoff and finer grids (9 centres), and by under 1% when relaxed further (10). In the first two of those tests, weaker couplings changed by up to 11% and 6%. All of those were at the Γ point. For five more centres in smaller cells of InGaZnO₄, In₂O₃ and ZnO, three of them at a mean-value point, the higher cutoff and finer grids changed none by over 4%. In narrower gaps the spin reaches further, and the errors are larger: for Se⁺ in Si, in PBEsol, 512 sites on a mesh changed the nearest Si's coupling by about 20%, and a weaker one by over a factor of two. Each PAW file was tested on a few small radicals or free ions, against all-electron X2C in PySCF in the same functional, with the coupling's operator by our own code. Each isotope below has VASP's error in a for the worst test with s-like spin, and for the worst with pure p or d spin, whose a comes from polarisation alone, where there was such a test. Those errors are percentages of the all-electron HSE06 value, and a positive one lies on the side away from zero. With p or d spin, much of r²SCAN's and PBEsol's difference from HSE06 in a is this error in the core's treatment, so b and the atoms' spins compare the functionals more fairly. The field gradients weren't tested in that way. Quadrupole couplings of B, Zn, Ga, Ge and In may be somewhat off. Searching 61 defects again, with three times the random moves, found a lower state at 7 of their 183 stable charges (4%).", "definitions": "Couplings are for H = S·A·I, with the state's whole spin S, and include the sign of the isotope's magnetic moment. The isotropic part a is the contact term. The axial part b is half of the dipolar principal value of largest size, so an axial tensor has a + 2b along its axis and a − b across it. At g = 2, 28.0 MHz splits a line by 1 mT. Vzz is the electric field gradient's principal value of largest size, and η is |Vxx − Vyy|/|Vzz|. In the methods other than HSE06, b and Vzz are from the principal values whose axes lie nearest to HSE06's. An atom's spin is the net spin, in electrons, of all the space that is nearer to it than to any other atom, so a vacancy's is shared among its neighbours. The parts by angular momentum are those within its PAW sphere, which misses much of a diffuse orbital and can take in some of a neighbour's. Places are in Å from the defect's middle. They and the axes are in the Cartesian frame of the primitive cell below. A small v is a vacancy.", "notes": ["DD-PBE0 gathers the spin more tightly, and has a force of 0.2 eV/Å at this structure. In a host that screens so weakly HSE06 can still spread a hole too far."], "structure_in_HSE06": {"in_words": "A 6-fold site of Mg is empty.", "atoms_as_element_x_y_z_spin": ["O 0.00 0.00 -2.10 0.79", "O 0.00 0.00 2.10 0.79", "O -2.22 0.00 0.00 0.05", "O 2.22 0.00 0.00 0.05", "O 0.00 -2.23 0.00 0.05", "O 0.00 2.23 0.00 0.05", "Mg -2.05 2.05 0.00 0.00", "Mg 2.05 2.05 0.00 0.00", "Mg -2.05 -2.05 0.00 0.00", "Mg 2.05 -2.05 0.00 0.00"]}, "spin_on_all_atoms_by_element": {"HSE06": {"Mg": -0.03, "O": 2.03}, "DD-PBE0": {"Mg": -0.03, "O": 2.02}, "r²SCAN": {"Mg": -0.04, "O": 2.04}, "PBEsol": {"Mg": -0.02, "O": 2.02}}, "isotopes": {"¹⁷O": {"I": "5/2", "γ/2π_MHz/T": -5.774, "Q_barn": -0.0256, "natural_abundance_percent": 0.038, "tests_on_radicals": {"with s-like spin": {"all_electron_a_in_HSE06_MHz": -275, "VASP's_error_percent": {"HSE06": 3, "r²SCAN": 15, "PBEsol": 6}}, "with pure p spin": {"all_electron_a_in_HSE06_MHz": -58.8, "VASP's_error_percent": {"HSE06": 5, "r²SCAN": 69, "PBEsol": 19}}, "VASP's_error_in_b_in_HSE06_percent": 2}}, "²⁵Mg": {"I": "5/2", "γ/2π_MHz/T": -2.608, "Q_barn": 0.199, "natural_abundance_percent": 10.0, "tests_on_radicals": {"with s-like spin": {"all_electron_a_in_HSE06_MHz": -177, "VASP's_error_percent": {"HSE06": 0, "r²SCAN": -6, "PBEsol": 0}}, "VASP's_error_in_b_in_HSE06_percent": 1}}}, "about_the_shells": "No symmetry was imposed on the runs. The approximate point group has those of the crystal's operations that keep the nearby atoms within 0.07 Å (0.2 Å in a flexible network, if its bonds match), and the main spins and their couplings within 15%, in HSE06 or on a mesh if one was run. Spins and tensors are averaged over it, since the supercell and its k-point often have less symmetry than the defect. Where they split like nuclei by more than that, the group found is too low. A shell is the nuclei of one element that lie about as far from the defect's middle and whose principal values match within about 5% of the largest, by symmetry or by chance. Its values are their mean, and its place, neighbours and axis are those of one of them. Only the defect's own atoms, those with the most spin and the most strongly coupled are given, and none that lies nearly as close to the defect's image in the next cell. The values are for one frozen structure, whose spin can be gathered on fewer atoms than ESR finds. A real centre that hops or tunnels between like distortions shows their average, and one on another of the host's sites may differ.", "approximate_point_group": "D4h", "shells": [{"nucleus": "¹⁷O", "count": 2, "role": "the one with the most spin in HSE06", "place_Å": "0.00 0.00 -2.10", "neighbours": "5 Mg at 2.14 to 2.23 Å", "spin_on_each_atom": {"HSE06": 0.787, "DD-PBE0": 0.85, "r²SCAN": 0.609, "PBEsol": 0.467}, "spin_in_its_sphere_in_HSE06": {"s": 0.012, "p": 0.627}, "isotropic_a_MHz": {"HSE06": -23.4, "DD-PBE0": -26.5, "r²SCAN": -38.6, "PBEsol": -11.3}, "core's_part_of_a_in_HSE06_MHz": 48.9, "axial_b_MHz": {"HSE06": -58.4, "DD-PBE0": -62.5, "r²SCAN": -45.7, "PBEsol": -34.2}, "principal_values_in_HSE06_MHz": [-140, 34.9, 34.9], "axis_of_b_in_HSE06": "0.00 0.00 1.00", "quadrupole_coupling_eQVzz/h_MHz": {"HSE06": -14.7, "DD-PBE0": -15.9, "r²SCAN": -11.1, "PBEsol": -7.92}, "η_in_HSE06": 0.0}, {"nucleus": "¹⁷O", "count": 4, "place_Å": "2.22 0.00 0.00", "from_the_nearest_atom_with_the_most_spin_Å": 3.05, "neighbours": "5 Mg at 2.01 to 2.06 Å", "spin_on_each_atom": {"HSE06": 0.05, "DD-PBE0": 0.035, "r²SCAN": 0.084, "PBEsol": 0.096}, "spin_in_its_sphere_in_HSE06": {"s": 0.001, "p": 0.045}, "isotropic_a_MHz": {"HSE06": -2.6, "DD-PBE0": -2.7, "r²SCAN": -4.72, "PBEsol": -1.83}, "core's_part_of_a_in_HSE06_MHz": 3.61, "axial_b_MHz": {"HSE06": 2.26, "DD-PBE0": 1.69, "r²SCAN": 3.47, "PBEsol": 3.69}, "principal_values_in_HSE06_MHz": [-6.87, -2.83, 1.92], "quadrupole_coupling_eQVzz/h_MHz": {"HSE06": 0.77, "DD-PBE0": 0.86, "r²SCAN": 0.58, "PBEsol": 0.64}, "η_in_HSE06": 0.98}, {"nucleus": "¹⁷O", "count": 8, "place_Å": "0.00 2.07 -4.18", "from_the_nearest_atom_with_the_most_spin_Å": 2.94, "neighbours": "6 Mg at 2.08 to 2.15 Å", "spin_on_each_atom": {"HSE06": 0.027, "DD-PBE0": 0.022, "r²SCAN": 0.034, "PBEsol": 0.036}, "spin_in_its_sphere_in_HSE06": {"s": 0.001, "p": 0.025}, "isotropic_a_MHz": {"HSE06": -1.09, "DD-PBE0": -1.28, "r²SCAN": -1.9, "PBEsol": -0.56}, "core's_part_of_a_in_HSE06_MHz": 1.99, "axial_b_MHz": {"HSE06": -2.49, "DD-PBE0": -2.09, "r²SCAN": -2.94, "PBEsol": -2.88}, "principal_values_in_HSE06_MHz": [-6.07, 1.41, 1.4], "axis_of_b_in_HSE06": "0.00 -0.68 0.73", "quadrupole_coupling_eQVzz/h_MHz": {"HSE06": -0.69, "DD-PBE0": -0.63, "r²SCAN": -0.71, "PBEsol": -0.66}, "η_in_HSE06": 0.64}, {"nucleus": "²⁵Mg", "count": 2, "place_Å": "0.00 0.00 -4.32", "from_the_nearest_atom_with_the_most_spin_Å": 2.23, "neighbours": "6 O at 2.01 to 2.23 Å", "spin_on_each_atom": {"HSE06": 0.008, "DD-PBE0": 0.01, "r²SCAN": 0.005, "PBEsol": 0.006}, "spin_in_its_sphere_in_HSE06": {"s": -0.002, "p": 0.001, "d": 0.003}, "isotropic_a_MHz": {"HSE06": 2.8, "DD-PBE0": 2.52, "r²SCAN": 2.18, "PBEsol": 1.33}, "axial_b_MHz": {"HSE06": -0.43, "DD-PBE0": -0.49, "r²SCAN": -0.33, "PBEsol": -0.26}, "principal_values_in_HSE06_MHz": [3.23, 3.23, 1.94], "axis_of_b_in_HSE06": "0.00 0.00 1.00", "quadrupole_coupling_eQVzz/h_MHz": {"HSE06": 6.48, "DD-PBE0": 7.28, "r²SCAN": 4.59, "PBEsol": 2.89}, "η_in_HSE06": 0.0}, {"nucleus": "²⁵Mg", "count": 8, "place_Å": "2.14 0.00 -2.04", "from_the_nearest_atom_with_the_most_spin_Å": 2.14, "neighbours": "6 O at 2.04 to 2.14 Å", "spin_on_each_atom": {"HSE06": -0.005, "DD-PBE0": -0.005, "r²SCAN": -0.005, "PBEsol": -0.003}, "spin_in_its_sphere_in_HSE06": {"s": -0.001, "p": -0.001, "d": -0.001}, "isotropic_a_MHz": {"HSE06": 1.14, "DD-PBE0": 1.07, "r²SCAN": 1.15, "PBEsol": 1.05}, "axial_b_MHz": {"HSE06": -0.11, "DD-PBE0": -0.12, "r²SCAN": -0.05, "PBEsol": -0.04}, "principal_values_in_HSE06_MHz": [1.28, 1.22, 0.93], "axis_of_b_in_HSE06": "1.00 0.00 -0.02", "quadrupole_coupling_eQVzz/h_MHz": {"HSE06": 3.53, "DD-PBE0": 3.99, "r²SCAN": 2.26, "PBEsol": 1.24}, "η_in_HSE06": 0.55}], "agreement_between_methods": {"about": "Each is against HSE06. The overlap is 1 − Σ|s − s′|/Σ(|s| + |s′|) over all atoms, and is 1 where their spins are the same. The counts and the mean are over the shells above that have a principal value of 5 MHz or more in HSE06, and the mean is of the changes' sizes, in the principal value whose axis lies nearest to that of HSE06's largest.", "DD-PBE0": {"overlap_of_the_atoms'_spins": 0.94, "shells_with_the_same_sign_of_a": "3 of 3", "same_strongest_shell": true, "mean_change_in_the_largest_principal_value_percent": 10}, "r²SCAN": {"overlap_of_the_atoms'_spins": 0.83, "shells_with_the_same_sign_of_a": "3 of 3", "same_strongest_shell": true, "mean_change_in_the_largest_principal_value_percent": 29}, "PBEsol": {"overlap_of_the_atoms'_spins": 0.69, "shells_with_the_same_sign_of_a": "3 of 3", "same_strongest_shell": true, "mean_change_in_the_largest_principal_value_percent": 19}}, "host_crystal": {"space_group": "Fm-3m", "primitive_cell_Å": ["2.1019 -2.1019 0.0000", "-2.1019 0.0000 -2.1019", "2.1019 2.1019 0.0000"], "supercell_matrix": [[1, 4, 5], [-1, -2, 3], [3, -2, -1]], "nearest_image_Å": 12.6}, "run_times": ["a rough start in PBEsol or PBEsol+U, an HSE06 relaxation, and the couplings in HSE06 and then in the three other methods, in VASP (159 atoms): 3,684 s on 16 vCPUs (AMD EPYC)."]}